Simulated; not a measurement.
{"formula": "KPt2S3", "space_group": "R-3m", "property": "electric field gradients and quadrupole couplings", "method": {"name": "r²SCAN", "program": "dft", "known_error": "In our tests on 74 crystals, 83 quadrupole couplings of various elements lay typically 10% from the measured ones, and within 25% four times in five, though small ones can be far off."}, "notes": ["The gradients are for atoms at rest. Vzz is the tensor's principal value of largest size. A coupling is the size of eQVzz/h, for the isotope's tabulated quadrupole moment Q (Stone, IAEA, INDC(NDS)-0833, 2021). A site's number counts its element's sites in the structure's order.", "Spin–orbit coupling is left out, which can move the gradients at and beside Pt. In our tests it moved some heavy elements' by next to nothing, and Bi's in Bi₂Se₃ by over half.", "The remaining notes are on the crystal's structure and ground state.", "The gap in r²SCAN is typically 20 to 30% too narrow, by our tests."], "caution": "Some of these results are doubtful; see the notes after them.", "structure": {"cell": {"a": 7.087, "c": 19.208}, "sites": [["K", "6c", 0, 0, 0.194], ["Pt", "3a", 0, 0, 0], ["Pt", "9e", 0.5, 0, 0], ["S", "18h", 0.1704, 0.8296, 0.0613]], "relaxed_in": "r²SCAN", "starting_structure": "a measured one from the Crystallography Open Database"}, "values": {"sites": {"K": {"Vzz_1e21_V_per_m2": -1.95, "asymmetry": 0.0, "Vzz_axis": "along c", "isotope": "39K", "quadrupole_coupling_size_MHz": 2.84, "highest_NQR_line_MHz": 1.42}, "Pt1": {"Vzz_1e21_V_per_m2": null}, "Pt2": {"Vzz_1e21_V_per_m2": null}, "S": {"Vzz_1e21_V_per_m2": -6.4, "asymmetry": 0.33, "isotope": "33S", "quadrupole_coupling_size_MHz": 10.7, "highest_NQR_line_MHz": 5.47}}}, "ground_state": {"method": "r²SCAN", "program": "dft", "energy_above_hull_meV_per_atom": 0, "magnetic_order": "none"}, "notes_on_the_results": {"notes": ["In 10²¹ V/m², Vzz comes out as +10.3 (asymmetry 0.00) at Pt1 and +17.0 (asymmetry 0.48) at Pt2. That isn't given as a value, since it's what is left of large parts that cancel, on which our codes have disagreed."]}, "run_times": {"this_property": ["r²SCAN single point with electric field gradients (12 atoms, 162 k-points): 10 s on 4 vCPUs (AMD EPYC)."]}}